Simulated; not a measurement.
{"formula": "Fe2PtI8", "space_group": "C2/m", "property": "Bader charges", "method": {"name": "r²SCAN+U+rVV10 (U = 2.5 eV on Fe), with Bader's analysis of the density", "program": "our DFT code", "known_error": "In our tests on over 100 crystals, our DFT code's and VASP's mean charges of an element differed by 0.01 e in the median, and by about 0.3 e at most, in perchlorates, where our DFT code's match a calculation with all the electrons."}, "notes": ["Sites are numbered by element in the order of the structure's list, and are given only where an element's atoms differ by 0.05 e or more.", "A Bader charge is not an oxidation state: in a salt it's usually smaller, and in an alloy it also counts how the atoms share the space.", "Our own script averages the atoms' charges, and gives any maximum of the density on a bond between two like atoms of a non-metal or metalloid to those atoms.", "The values leave out spin–orbit coupling.", "The remaining notes are on the crystal's structure and ground state.", "In our tests on five chlorides and bromides, the gap in r²SCAN with a U was up to 1.5 eV too narrow.", "With spin–orbit coupling a gap in r²SCAN+U+rVV10 is usually too narrow, so it needn't be nearer the real one than the gap without.", "r²SCAN+U+rVV10 can choose the wrong magnetic order, or give one to a crystal that really has none."], "caution": "The crystal's structure or ground state is in some doubt; see the notes after the results.", "values": {"mean_charges_e": {"Fe": 1.11, "Pt": 0.01, "I": -0.28}, "charges_of_unlike_sites_e": {"I1": -0.39, "I2": -0.38, "I3": -0.17}, "mean_basin_volumes_Å3": {"Fe": 14.3, "Pt": 23.2, "I": 46.5}}, "structure": {"cell": {"a": 13.611, "b": 8.29, "c": 7.567, "beta": 95}, "sites": [["Fe", "4i", 0.2062, 0, 0.3376], ["Pt", "2a", 0, 0, 0], ["I", "4i", 0.1575, 0, 0.6503], ["I", "4i", 0.3879, 0, 0.3175], ["I", "8j", 0.1163, 0.2274, 0.1431]], "relaxed_in": "r²SCAN+U+rVV10 (U = 2.5 eV on Fe)", "starting_structure": "a calculated one, made by putting other elements into a structure from the Materials Project or the Crystallography Open Database and relaxing it with the learned potential PET-OMat"}, "ground_state": {"method": "r²SCAN+U+rVV10", "program": "our DFT code", "energy_above_hull_meV_per_atom": 131, "magnetic_order": "antiferromagnetic"}, "notes_on_the_results": {"notes": ["The remaining notes are on the crystal's structure and ground state.", "The crystal's relaxation moved far from the starting structure.", "The ground state's band edges weren't searched for again with spin–orbit coupling, so its gap with that may be too wide."]}, "run_times": {"this_property": ["Our DFT code, r²SCAN+U+rVV10 single point with Bader charges (22 atoms, 48 k-points, spin-polarised): 2.0 min on 16 vCPUs (Intel Xeon)."]}}